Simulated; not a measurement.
{"formula": "ScMg6Ag", "space_group": "P-6m2", "property": "relaxed structure and formation energy", "method": {"name": "r²SCAN", "program": "dft", "known_error": "On alloys and other crystals with few anions or none in our tests, it missed measured formation enthalpies by 0.05 eV per atom and volumes by 1.5% on average. Its competing phases and elements may have used any of our builds. Put on one zero, their energies agreed within 0.13 meV per atom in nine of ten, but about one magnetic run in fifty ended in another state."}, "notes": ["A learned potential took the relaxation's first steps, and DFT finished it. No distortion of lower symmetry was looked for, except any that an order of spins or orbitals brings, so the crystal may be unstable against one.", "The hull is built from a list of measured and predicted phases of these elements, in the same method. Most of those were relaxed by a learned potential and then loosely by DFT, which in a few left the potential's cell as it was.", "In our tests the cohesive energies of 22 transition metals missed by 0.4 eV per atom on average, and a compound carries its elements' errors in proportion.", "The states at the Fermi level are averaged over about 0.1 eV.", "A label such as Mg1 counts that element's sites, in the structure's order.", "The formation energy is relative to hcp Sc (ferromagnetic in r²SCAN, unlike the real metal; the moments lower that metal by about 40 meV per Sc atom), hcp Mg and fcc Ag.", "Our list of phases has no other structure of this formula, so none was compared."], "values": {"formation_energy_eV_per_atom": 0.0, "energy_above_hull_meV_per_atom": 84, "cohesive_energy_eV_per_atom": 2.15, "band_gap_eV": 0.0, "states_at_fermi_level_per_eV_per_atom": 0.47, "unenhanced_sommerfeld_coefficient_mJ_per_K2_per_mol_of_atoms": 1.12, "density_g_per_cm3": 2.85, "volume_Å3_per_atom": 21.75, "magnetic_order": "none", "dimensions_of_bonding": 3, "is_polar": false, "nearest_neighbours_Å": {"Mg–Ag": 3.09, "Sc–Mg": 3.09}, "neighbours": {"Sc": "12 Mg (6 at 3.09 and 6 at 3.17 Å) [anticuboctahedron]", "Mg1": "2 Ag at 3.09 Å, 8 Mg (4 at 3.10, 2 at 3.16 and 2 at 3.19 Å) and 2 Sc at 3.17 Å [anticuboctahedron]", "Mg2": "2 Sc at 3.09 Å, 8 Mg (4 at 3.10, 2 at 3.17 and 2 at 3.18 Å) and 2 Ag at 3.17 Å [anticuboctahedron]", "Ag": "12 Mg (6 at 3.09 and 6 at 3.17 Å) [anticuboctahedron]"}, "lowest_mixture_of_other_formulas": [{"formula": "Mg26Ag7", "space_group": "Fm-3", "share_of_atoms": 0.434, "formation_energy_eV_per_atom": -0.117, "structure_is_from": "the Materials Project"}, {"formula": "ScMg3", "space_group": "P6_3/mmc", "share_of_atoms": 0.368, "formation_energy_eV_per_atom": -0.033, "structure_is_from": "the Materials Project"}, {"formula": "ScMg4Ag", "space_group": "Cmmm", "share_of_atoms": 0.197, "formation_energy_eV_per_atom": -0.112, "structure_is_by_analogy": true}], "energy_above_that_mixture_meV_per_atom": 84}, "structure": {"cell": {"a": 6.348, "c": 4.987}, "sites": [["Sc", "1a", 0, 0, 0], ["Mg", "3j", 0.499, 0.501, 0], ["Mg", "3k", 0.8336, 0.1664, 0.5], ["Ag", "1d", "1/3", "2/3", 0.5]], "relaxed_in": "r²SCAN", "before_relaxation": {"source": "a calculated one from the Open Quantum Materials Database", "space_group": "P-6m2", "cell": {"a": 6.36, "c": 4.989}, "sites": [["Sc", "1a", 0, 0, 0], ["Mg", "3j", 0.4994, 0.5006, 0], ["Mg", "3k", 0.8342, 0.1658, 0.5], ["Ag", "1d", "1/3", "2/3", 0.5]]}}, "notes_on_the_results": {"notes": ["No lower state came from starting with parallel or opposed spins."]}, "run_times": {"relaxation_and_ground_state": ["The learned potential PET-MAD, first guess at the structure, which DFT may not use (8 atoms): 11 s on 4 vCPUs (Intel Xeon).", "r²SCAN single point, 7 runs: from 12 s (8 atoms, 252 k-points, light settings) to 42 s (8 atoms, 252 k-points, spin-polarised, light settings) on 4 vCPUs (Intel Xeon), summing to 2.9 min.", "r²SCAN single point, 2 runs (16 atoms, spin-polarised, light settings): 25 s (144 k-points) and 33 s (126 k-points) on 16 vCPUs (Intel Xeon).", "r²SCAN relaxation (8 atoms, 288 k-points, 4 steps): 26 s on 4 vCPUs (Intel Xeon).", "r²SCAN single point with band energies (8 atoms, 288 k-points, bands at 136 k-points): 30 s on 4 vCPUs (Intel Xeon).", "Together these used 32 vCPU-minutes."]}}